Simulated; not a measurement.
{"formula": "CaO2", "space_group": "C2/c", "property": "large polarons", "method": {"name": "r²SCAN, by Fröhlich's model and Feynman's solution of it, from the band masses, the Born charges and the vibrations at Γ", "program": "dft", "known_error": "In our tests on six simple semiconductors and halides, the electrons' coupling lay within 20% of the value that follows from measurements in five (listed by Devreese, arXiv:cond-mat/0004497) and was half of it in CuCl (whose measured phonon we took from memory), and holes, edges of d or f bands and compounds of Pb, Bi or Po weren't tested."}, "notes": ["Masses are in electron masses, at the polar phonons' energy from each band edge, and α is the Fröhlich coupling. The model leaves out short-range forces, which can trap a carrier whatever its α.", "Here k is in the reciprocal vectors of the cell that is given.", "The remaining notes are on the crystal's structure and ground state.", "The gap in r²SCAN is typically 20 to 30% too narrow, by our tests."], "values": {"electron_frohlich_coupling": 4.04, "electron_polaron_binding_meV": 251, "electron_polaron_mass_m_e": 5.5, "hole_frohlich_coupling": 3.74, "hole_polaron_binding_meV": 228, "hole_polaron_mass_m_e": 3.9, "mean_longitudinal_polar_phonon_meV": 58}, "structure": {"cell": {"a": 6.768, "b": 3.636, "c": 6.995, "beta": 118.15}, "sites": [["Ca", "4e", 0, 0.1422, 0.25], ["O", "8f", 0.2434, 0.1434, 0.0879]], "relaxed_in": "r²SCAN", "starting_structure": "a calculated one from the Open Quantum Materials Database"}, "ground_state": {"method": "r²SCAN", "program": "dft", "energy_above_hull_meV_per_atom": 0, "magnetic_order": "none"}, "notes_on_the_results": {"notes": ["ε∞ is 3.19 and ε₀ is 8.27, and 1/ε∞ − 1/ε₀, as a mean over directions, is 0.193. The longitudinal polar modes that screen most lie at about 58 meV.", "Electrons, at a point near k = (0, 0.14, 0): the conductivity mass is 1.6, and α uses ⟨√m⟩² = 1.8. Summed over the polar modes, α is 4.04, and with a mean phonon of 59 meV the length √(ħ/2mω) is 6.0 Å. The polaron is bound by 251 meV, and its mass is 5.5. With the band's anisotropy, the coupling adds to the polaron's mass, to first order, as α = 5.26 would in a round band. By direction and band, the masses run from about 0.66 to 7.5 or more, so one mass stands for them only roughly. So heavy a carrier, with so short a length, may really be a small polaron, which this model doesn't describe. The band is no ellipsoid, and by a rough estimate its warping could change the polaron's mass by a tenth to a fifth.", "Holes, at the zone-boundary point k = (1, 0, 0): the conductivity mass is 1.5, and α uses ⟨√m⟩² = 1.6. Summed over the polar modes, α is 3.74, and with a mean phonon of 58 meV the length √(ħ/2mω) is 6.4 Å. The polaron is bound by 228 meV, and its mass is 3.9. With the band's anisotropy, the coupling adds to the polaron's mass, to first order, as α = 4.26 would in a round band. By direction and band, the masses run from about 0.80 to 3.2 or more, so one mass stands for them only roughly.", "Each band within 0.12 eV of an edge is calculated out to 0.4 Å⁻¹ from it, and interpolated smoothly between the calculated directions. The conductivity mass is from the carriers' mean squared speed in those bands, by Boltzmann's weights. Their kT is set to two fifths of the phonons' energy, so that a parabolic band's current would be carried at that energy.", "For the coupling and the range of masses, a band is taken as a parabola in each direction, which understates α and the polaron's mass where it flattens further out. Where it doesn't reach the phonons' energy, the parabola is fitted where it comes nearest to that, and is rough. In the coupling, a split-off band counts by its Boltzmann factor at 300 K, or is left out if it's over 0.04 eV away and flat in some direction. A polaron's mass is the conductivity mass times the factor that Feynman's whole solution gives for the ellipsoid that best fits its band."]}, "run_times": {"this_property": ["r²SCAN DFPT Γ-point phonons, permittivity and Born charges with their ground state (6 atoms, 128 k-points, further k-points of its own for the field's response): 12 s on 16 vCPUs (AMD EPYC).", "r²SCAN single point with band energies, 3 runs (6 atoms, 128 k-points): from 6 s (bands at 1 k-point) to 10 s (bands at 197 k-points) on 4 vCPUs, summing to 25 s.", "Together these used 4.9 vCPU-minutes."]}}